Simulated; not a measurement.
{"formula": "Y3Pd2PtIn3", "space_group": "P-62m", "property": "orbital make-up of the electronic states", "method": {"name": "r²SCAN, with Löwdin's projections of the states", "program": "our DFT code", "known_error": "In our tests on 61 crystals, our DFT code and VASP agreed within 0.05 eV on a centre and 1 point on a share nine times in ten, but another choice of orbitals often changes a share by 10 to 60% of itself, and typically moves a centre by 0.1 eV, or by 0.3 for an early metal's d and 0.7 for a metal's p."}, "notes": ["Our DFT code projects the states on free atoms' orbitals, made orthogonal by Löwdin's method, and our own script averages over energy, so counts and shares are approximate.", "A shell's centre is the mean energy of the middle 80% of its filled states, over all its element's atoms, and its marks are the means around their 10% and 90% points. Its count includes its share of the bonds, so a formally empty shell has one too.", "Energies are from the Fermi level, and states are counted down to −12 eV, or −17 for Y 4d, In 5s and In 5p. A shell may have gaps between its marks, so its centre is a mean and needn't be a level. Weight in a distant band can pull a mark far out, and the centre too.", "Densities of states are of both spins, and are converged to about 5%, except beside narrow peaks and in dips. Those at the Fermi level are averaged over about 0.1 eV, so beside a steep edge they take in its tail.", "The rest of the states lies in shells that aren't named, such as most elements' outer s, or in no orbital, as between the atoms. Most metals' empty p shells aren't projected on, so their neighbours' counts and shares take in part of that weight.", "The d shell of Y is wide enough to take in part of the neighbours' states, so its weight in the filled states and at the Fermi level can be too high.", "These states are calculated without spin–orbit coupling, which would split In 5p and Pt 5d."], "values": {"filled_shells": {"Y 4d": {"electrons_per_atom": 2.0, "centre_eV": -2.28, "lower_mark_eV": -5.5, "upper_mark_eV": -0.2}, "Pd 4d": {"electrons_per_atom": 9.3, "centre_eV": -3.31, "lower_mark_eV": -4.0, "upper_mark_eV": -2.5}, "Pt 5d": {"electrons_per_atom": 9.0, "centre_eV": -3.38, "lower_mark_eV": -4.7, "upper_mark_eV": -2.1}, "In 5s": {"electrons_per_atom": 1.1, "centre_eV": -5.86, "lower_mark_eV": -7.9, "upper_mark_eV": -1.8}, "In 5p": {"electrons_per_atom": 2.3, "centre_eV": -2.5, "lower_mark_eV": -5.5, "upper_mark_eV": -0.3}}, "states_at_the_fermi_level_per_eV_per_atom": 0.9, "mean_states_per_eV_per_atom_in_ranges_from_the_fermi_level": {"−1.5 to 0 eV": 0.51, "−0.3 to 0 eV": 0.69, "0 to 0.3 eV": 0.62, "0 to 1.5 eV": 0.42}, "shares_at_the_fermi_level_percent": {"Y 4d": 45, "In 5p": 35, "Pd 4d": 5, "Pt 5d": 4, "In 5s": 1, "the rest": 10}, "states_at_the_fermi_level_per_eV_per_atom_of_its_element": {"Y 4d": 1.21, "Pd 4d": 0.19, "Pt 5d": 0.34, "In 5s": 0.024, "In 5p": 0.95}}, "structure": {"cell": {"a": 7.661, "c": 3.861}, "sites": [["Y", "3f", 0.4037, 0, 0], ["Pd", "2d", "1/3", "2/3", 0.5], ["Pt", "1a", 0, 0, 0], ["In", "3g", 0.7391, 0, 0.5]], "relaxed_in": "r²SCAN", "starting_structure": "a calculated one from the Open Quantum Materials Database"}, "ground_state": {"method": "r²SCAN", "program": "our DFT code", "energy_above_hull_meV_per_atom": 32, "magnetic_order": "none"}, "notes_on_the_results": {"notes": ["Within 1.5 eV of the Fermi level the density of states, per eV and atom and averaged over about 0.1 eV, is highest (0.90) at the Fermi level. It stays above half of that from −0.78 to +0.28 eV. Within 1.5 eV of the Fermi level it is lowest (0.25) at +0.90 eV."]}, "run_times": {"this_property": ["Our DFT code, r²SCAN single point with density of states (9 atoms, 324 k-points, 1,700-point k-mesh for the density of states): 25 s on 16 vCPUs (AMD EPYC)."]}}